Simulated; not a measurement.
{"material": "amorphous Zr₆₇Cu₃₃", "nominal_atomic_percent": {"Cu": 33.0, "Zr": 67.0}, "how_its_cells_were_made": "The learned potential PET-MAD-S 1.6 cooled 6 melts of about 100 atoms (starting temperature 1700 to 1900 K) at 14 to 15 K/ps, with its pressure corrected to DFT's, to 45% of their starting temperature, and then to 300 K in a few ps. VASP, in r²SCAN at one k-point, without spin, then relaxed each glass's atoms and volume at 0 K. So fast a quench leaves more disorder than a real glass has, and the composition may really crystallise or unmix.", "cell": "Number 1 of 6. One cell's values scatter about the glass's.", "atoms_in_the_cell": {"Cu": 32, "Zr": 65}, "structure": {"method": "A learned potential's quench, relaxed in r²SCAN by VASP.", "cubic_cell_side_angstrom": 12.347, "positions_angstrom": {"Cu": [[7.52, 4.13, 8.9], [7.93, 10.29, 0.43], [2.97, 3.46, 9.51], [8.87, 10.93, 2.59], [5.86, 6.25, 3.76], [9.45, 8.5, 11.67], [2.43, 12.08, 6.22], [7.04, 4.12, 2.91], [9.68, 6.28, 0.53], [5.3, 8.82, 9.42], [6.63, 12.28, 11.58], [5.49, 5.51, 1.38], [11.57, 3.05, 2.6], [7.25, 0.14, 9.09], [1.56, 8.32, 2.47], [11.67, 6.31, 11.41], [0.58, 3.66, 8.93], [4.76, 4.95, 9.8], [1.53, 3.9, 2.88], [7.54, 7.56, 5.76], [7.96, 1.77, 2.84], [9.19, 12.04, 10.66], [8.56, 0.53, 0.76], [3.74, 6.98, 8.63], [1.98, 12.24, 3.88], [0.18, 1.59, 4.35], [10.35, 1.17, 5.95], [11.44, 9.09, 7.0], [2.69, 8.58, 0.21], [3.99, 1.18, 2.79], [7.15, 7.63, 10.69], [4.57, 4.81, 5.37]], "Zr": [[10.6, 11.0, 0.17], [11.87, 6.3, 8.48], [11.62, 5.82, 2.54], [0.34, 1.92, 7.02], [3.59, 3.74, 12.31], [6.81, 9.22, 3.77], [2.98, 10.79, 1.79], [9.09, 8.18, 7.93], [1.32, 1.31, 1.73], [9.48, 3.47, 4.52], [11.19, 0.78, 9.37], [7.18, 7.65, 0.96], [11.29, 9.32, 9.84], [4.67, 11.47, 4.61], [6.26, 11.77, 2.01], [3.94, 0.68, 0.15], [1.55, 7.95, 7.08], [5.19, 3.53, 7.51], [3.83, 10.02, 7.47], [6.82, 10.03, 6.98], [4.18, 3.94, 2.98], [5.13, 9.8, 12.13], [5.44, 0.49, 7.15], [4.66, 7.49, 5.92], [2.86, 2.35, 5.3], [6.96, 4.8, 11.59], [2.35, 6.07, 1.24], [1.34, 1.84, 10.92], [2.45, 9.52, 4.75], [0.97, 10.98, 8.29], [9.29, 3.72, 1.14], [0.37, 4.1, 0.35], [12.12, 8.17, 4.38], [9.47, 9.6, 5.05], [4.67, 6.92, 11.54], [8.33, 2.15, 10.72], [6.39, 6.58, 8.38], [2.86, 1.12, 8.4], [7.73, 12.12, 4.93], [12.25, 10.7, 2.63], [12.13, 11.39, 5.5], [0.04, 8.51, 0.28], [10.24, 6.33, 5.71], [11.08, 1.52, 0.03], [7.66, 10.04, 10.07], [6.26, 2.43, 0.87], [9.27, 6.23, 10.08], [1.9, 5.76, 10.48], [0.12, 4.29, 5.19], [8.53, 6.27, 3.28], [9.95, 8.59, 2.06], [4.36, 8.06, 2.42], [5.37, 2.19, 10.22], [10.35, 0.67, 3.07], [8.05, 1.99, 7.17], [2.33, 6.3, 4.41], [10.79, 3.72, 10.5], [4.5, 11.43, 9.83], [2.4, 4.97, 7.28], [10.15, 4.01, 7.59], [7.32, 4.94, 5.91], [9.54, 11.29, 7.68], [1.26, 11.2, 11.48], [6.05, 2.21, 4.67], [2.33, 8.8, 10.0]]}}, "density": {"method": "The volume that VASP's r²SCAN gave after the learned potential's quench.", "known_error": "Against 31 measured amorphous metals it was 3% high on average, and its root-mean-square error in a change was 9%.", "g_per_cm3": 7.03}, "resistivity": {"method": "Calculated by the Kubo–Greenwood formula, in r²SCAN without spin, by our plane-wave PAW DFT code, at 500 eV on a shifted 3×3×3 mesh. The formula's delta function is broadened to a half-width of 0.1 eV at 1/e of its height. The conductivity is averaged over the axes. The structure is VASP's relaxed one, with no thermal motion, so the temperature enters only by the Fermi function. Spin–orbit coupling, localisation beyond the cell, and a real sample's impurities, voids and surfaces are left out.", "known_error": "It narrowly missed our bar on 93 measured amorphous metals with under 40% of Mn, Fe and Co. It was about 10% low on average, and the root-mean-square error of the logarithm was 26% (32% among films), against 53% for one constant. By a split made afterwards, the 71 that are based on transition metals give 21% against 28%, with 83% of clearly different pairs in the right order, where our bar is 85%. All ten that measure over 300 µΩ cm came out at 0.4 to 0.7 of that. Only one of the 93 held nitrogen, and none was a boride or phosphide of an early transition metal.", "cautions": ["Some of these results are doubtful; see the notes after them."], "at_300_k_microohm_cm": 166.0, "at_other_broadenings_microohm_cm": {"0.05 eV": 174.0, "0.2 eV": 158.0, "0.4 eV": 151.0}, "notes_on_the_results": {"cautions": ["In this cell, the program found no broadening at which the conductivity is level at 300 K.", "Among the checked alloys that were calculated at 100 to 200 µΩ cm, one constant did as well as this method (22%), so a small difference from another such alloy may not be real."]}}, "density_of_states": {"method": "Our sums over the same levels, in r²SCAN without spin, by our plane-wave PAW DFT code, each broadened by exp(−x²/s²) with s = 0.15 eV, and counting both spins.", "known_error": "It wasn't checked against measurements. A measured Sommerfeld coefficient is larger than the bare one, by the electrons' coupling to vibrations and spins.", "at_the_fermi_level_per_ev_and_atom": 0.95}, "run_times": ["r²SCAN ground state and Kubo–Greenwood sums in our DFT code (97 atoms): 343 s on 16 vCPUs (AMD EPYC)."]}